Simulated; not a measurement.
{"formula": "Na2SrV2O7", "space_group": "R32", "property": "band gap", "method": {"name": "HSE06, without phonons or spin–orbit coupling, but for the values that name the coupling", "program": "dft"}, "notes": ["HSE06's band edges were sought on its k-mesh, at points where the ground state's bands lie at or near their edges, and where its own levels pointed to a narrower gap. So a place that symmetry doesn't fix is usually taken from those bands, and is only rough.", "Coordinates of k are in the reciprocal axes of the conventional cell."], "structure": {"cell": {"a": 5.752, "c": 23.13}, "sites": [["Na", "6c", 0, 0, 0.248], ["Sr", "3a", 0, 0, 0], ["V", "6c", 0, 0, 0.4228], ["O", "3b", 0, 0, 0.5], ["O", "18f", 0.0249, 0.2894, 0.6006]], "relaxed_in": "r²SCAN", "starting_structure": "a calculated one from the Alexandria database"}, "values": {"band_gap_eV": 5.17, "gap_type": "indirect, but nearly direct", "valence_top_at": "zone-boundary point k = (0.5, 0, 0.5)", "conduction_bottom_at": "near k = (0, 0, 0.2)", "least_direct_gap_eV": 5.19, "least_direct_gap_at": "zone-boundary point k = (0.5, 0, 0.5)", "band_gap_with_spin_orbit_eV": 5.16}, "ground_state": {"method": "r²SCAN", "program": "dft", "energy_above_hull_meV_per_atom": 71, "band_gap_eV": 3.97, "magnetic_order": "none"}, "notes_on_the_results": {"notes": ["The gap with spin–orbit coupling is HSE06's, less the 0.01 eV that the coupling takes from the gap in r²SCAN on this structure."], "on_the_method": {"known_error": "In our tests on 35 oxides of early transition metals to which it gave over 4 eV, HSE06's gap was always wider than the measured one, mostly an edge of absorption, by 1.0 eV on average."}}, "run_times": {"this_property": ["HSE06 single point with band energies (12 atoms, 25 k-points, bands at 6 k-points): 21 s on 16 vCPUs (Intel Xeon).", "r²SCAN+SOC single point with band energies (12 atoms, 49 k-points, with a search for the band edges over many further k-points): 17 s on 16 vCPUs (Intel Xeon).", "Together these used 10 vCPU-minutes.", "Of these, the runs added for a study of the band edges with spin–orbit coupling (methods run: r²SCAN+SOC) used 4.5 vCPU-minutes.", "A calculation may also rest on runs that weren't added for it."]}}